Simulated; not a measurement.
{"material": "amorphous SiO₂/largely crystalline HfO₂ with an oxide layer of 75% Sm and 25% Ti", "family": "dipole layers between amorphous silica and largely crystalline hafnia", "design": {"dopant": "Ti", "codopant": "Sm", "share": 75}, "added_cations_1e14_per_cm2": {"Sm": 5.44, "Ti": 1.81}, "method": "Learned potentials made this structure. NEP89 quenched the two films, and PET-MAD relaxed them, and then, with every mass set to 25 u, melted the middle of the stack at 5000 K, held it at 3200 K for 4.5 ps, cooled it to 1400 K in 9 ps and then to 100 K, and relaxed it. r²SCAN in our DFT code at 500 eV (PAW, Γ point, dipole correction) then relaxed it for up to 12 steps, towards 0.12 eV/Å. Atoms tagged 0 stayed where the potentials put them, and those tagged 2 moved as one body. The undoped stacks' and crystalline oxides' values were calculated beforehand in our DFT code, with the same PAW files. A threshold shift is the vacuum step of a blank, which is the same stack with a layer of HfO₂, less this stack's. The learned potential is poor for open 4f shells, so it melted Y in place of Sm, and only the DFT relaxation tells the two apart. There Sm is trivalent, with its 4f electrons held in the core, so their levels are left out of the gap.", "check_against_measurements": "This method missed its check: for six elements, differences between mean shifts were 0.32 V off, where 0.25 was allowed and predicting no change gives 0.44. That supports a large change's direction, and not its size. The other quantities are unchecked. No measured shift was compared for Sm. Measured with Ti alone, in other stacks: about +0.25 V for 1 nm of its oxide (Maeng et al., Applied Physics Letters 96, 082905, 2010).", "limits": "There is no silicon channel, gate metal or fixed charge, and the layer was put at the interface by hand. The potentials have no explicit long-range electrostatics. PET-MAD's energies favour large dipoles more than r²SCAN's do, so it probably exaggerates differences between layers. The slab's free faces can set its gap. The melt's height is fixed by an assumed volume for each oxide, which the added thickness mostly repeats.", "note": "This is one small glass. Its step scatters from glass to glass by 0.6 to 1.2 V, depending on the layer, so only the mean of many is a prediction. A state's shares are as our DFT code divides it among the atoms, and another division would give other shares.", "caution": "Some of these results are doubtful; see the notes after them.", "zero_of_the_shifts": "The blank only adds HfO₂ to HfO₂, which should shift nothing, yet its vacuum step lies 0.26 ± 0.05 V from that of the stack with no layer, for an unknown cause. So the zero of these shifts is unsure by about that much, and those from the blank were mostly more negative than the measured ones.", "threshold_shift_of_all_cells_V": {"mean": -0.375, "standard_error": 0.073, "cells": 128, "mean_from_the_stack_with_no_layer": -0.11}, "r2SCAN": {"vacuum_step_hafnia_less_silica_eV": -0.918, "slab_gap_eV": 2.988, "highest_filled_state_shares": {"Si": 0.0, "O": 0.95, "Hf": 0.04, "Sm": 0.01, "Ti": 0.0}, "lowest_empty_state_shares": {"Si": 0.01, "O": 0.23, "Hf": 0.04, "Sm": 0.01, "Ti": 0.7}, "threshold_shift_V": -0.683, "largest_force_left_eV_per_angstrom": 0.113, "dopants": {"Sm": {"effective_coordination_number": 5.6, "oxygen_bond_angstrom": 2.336, "share_of_its_oxygens_on_Si": 0.38, "share_of_its_oxygens_on_Hf": 0.54}, "Ti": {"effective_coordination_number": 4.83, "oxygen_bond_angstrom": 1.908, "share_of_its_oxygens_on_Si": 0.64, "share_of_its_oxygens_on_Hf": 0.27}}, "Si_O_Si_bridges": 41, "oxygens_on_one_Si": 14, "O_O_bonds": 0}, "structure_from_the_learned_potentials": {"cell_angstrom": [10.5, 10.5, 29.0], "elements": "Si Si Si Si O Si O O O O O O O O Si O Si O O O O Si Si O Si O Si Si O Si O Si O O Si O O Si Si O Si O O O Si O Si O O O O O O O O Si O O O Si O O O O O O Si O O O Si O O O O Hf Hf Hf O O Hf O Hf O Hf O O Hf O O Hf Hf O O Hf Hf O O Hf Hf O O O O Hf O O Hf O Hf O O Hf O O O O O O O Hf O O O O Hf Hf O O O O O Hf Hf O O O O O O O O Hf Hf O O O O Sm O Sm O O O Ti Sm O Sm O O O Ti Sm O Sm", "tags": "101101010100101010011001100100000010100100011100110111110010110101011110122222222111122111122121111111221112212121212212111211212211122212122222111111111111111111111", "positions_angstrom": [[6.323, 9.152, 15.466], [0.029, 0.477, 6.182], [5.502, 1.285, 10.931], [1.721, 9.741, 10.566], [0.359, 4.674, 5.543], [8.149, 3.812, 11.491], [9.82, 3.483, 7.565], [6.919, 0.643, 11.428], [0.684, 6.24, 7.752], [6.742, 7.638, 15.039], [0.181, 1.954, 5.53], [3.672, 9.9, 7.834], [10.222, 7.373, 10.215], [10.15, 7.222, 5.554], [4.696, 3.702, 9.464], [7.643, 7.976, 5.632], [10.325, 6.124, 9.145], [6.54, 6.491, 7.43], [8.519, 3.264, 5.262], [4.912, 0.083, 10.01], [1.012, 6.573, 12.566], [5.299, 6.483, 8.442], [2.772, 0.63, 7.232], [1.836, 4.014, 12.258], [7.928, 9.824, 11.358], [7.267, 3.893, 7.484], [9.726, 9.904, 8.703], [0.59, 3.94, 11.228], [4.418, 3.445, 7.933], [9.18, 8.419, 6.058], [9.658, 9.838, 5.382], [4.358, 3.107, 6.363], [4.987, 6.878, 5.351], [2.139, 1.494, 8.461], [2.177, 2.013, 9.977], [1.559, 10.446, 6.39], [5.005, 9.307, 16.363], [0.732, 6.16, 6.122], [6.57, 6.749, 5.841], [5.194, 7.998, 9.077], [3.713, 6.039, 6.014], [9.44, 8.628, 7.677], [3.912, 6.239, 7.618], [5.774, 2.628, 10.036], [4.233, 9.299, 9.253], [1.09, 2.375, 14.238], [8.556, 4.02, 8.439], [9.779, 0.637, 7.626], [6.014, 2.047, 14.959], [9.709, 3.865, 12.115], [2.232, 6.563, 5.621], [7.383, 2.888, 12.657], [5.236, 5.255, 9.568], [9.408, 7.717, 12.891], [8.385, 3.32, 9.92], [0.138, 7.659, 11.783], [7.074, 5.351, 5.191], [8.817, 5.601, 8.762], [0.603, 5.052, 10.077], [9.993, 3.36, 5.953], [0.729, 2.567, 10.391], [3.406, 3.569, 14.386], [3.708, 4.437, 5.666], [0.72, 9.811, 9.303], [3.584, 1.677, 6.274], [4.886, 1.828, 12.323], [7.146, 3.866, 5.859], [3.304, 3.188, 10.18], [2.976, 8.799, 10.156], [8.697, 10.01, 9.933], [1.885, 3.742, 13.847], [5.812, 2.971, 5.629], [4.236, 2.858, 19.971], [0.778, 6.63, 23.756], [7.782, 6.629, 23.749], [4.281, 0.011, 22.278], [6.03, 2.675, 23.379], [7.781, 0.013, 22.28], [6.031, 4.146, 21.986], [9.533, 6.674, 21.793], [9.53, 2.675, 23.386], [8.516, 1.398, 14.828], [5.28, 3.328, 13.704], [8.862, 5.639, 14.556], [2.5, 1.609, 19.631], [6.032, 6.673, 21.793], [9.532, 4.146, 21.995], [4.257, 4.247, 18.463], [0.521, 0.034, 16.219], [4.315, 5.47, 20.133], [7.818, 9.735, 18.357], [7.781, 5.26, 22.276], [7.777, 3.823, 23.806], [7.712, 2.818, 19.889], [0.781, 5.262, 22.282], [5.945, 6.748, 19.65], [0.871, 7.938, 19.825], [9.29, 8.437, 18.465], [0.881, 4.347, 18.248], [7.135, 1.926, 16.701], [7.693, 9.737, 16.249], [7.469, 5.234, 11.549], [2.528, 1.426, 21.796], [2.53, 9.399, 21.995], [9.357, 1.778, 19.746], [4.278, 0.289, 20.08], [0.776, 0.327, 20.008], [0.779, 0.013, 22.282], [6.033, 1.423, 21.796], [4.376, 9.454, 18.357], [2.527, 6.677, 21.798], [8.747, 1.11, 17.894], [4.281, 5.261, 22.277], [2.589, 5.503, 18.147], [4.282, 6.628, 23.752], [1.008, 4.898, 14.623], [9.53, 9.397, 21.99], [4.282, 3.82, 23.804], [5.751, 2.969, 17.833], [6.032, 9.395, 21.989], [5.962, 1.803, 19.718], [7.862, 0.172, 20.175], [7.796, 6.037, 20.076], [0.78, 1.38, 23.757], [0.612, 2.809, 19.553], [9.703, 6.729, 19.601], [2.531, 2.675, 23.382], [0.311, 3.137, 16.731], [7.779, 9.071, 23.806], [0.778, 9.073, 23.807], [2.747, 8.286, 18.03], [2.73, 0.392, 18.009], [2.581, 6.945, 19.632], [2.53, 7.925, 23.383], [4.281, 9.07, 23.806], [0.781, 3.823, 23.809], [0.816, 5.435, 20.142], [7.781, 1.38, 23.756], [7.955, 3.655, 16.366], [4.28, 1.378, 23.751], [2.531, 4.147, 21.993], [9.53, 1.426, 21.799], [6.031, 7.923, 23.379], [9.53, 7.924, 23.379], [4.31, 8.031, 19.916], [6.047, 5.058, 14.246], [5.669, 5.712, 17.893], [2.349, 0.696, 10.926], [9.625, 9.731, 14.834], [6.354, 8.413, 18.587], [9.625, 3.471, 14.929], [8.725, 10.381, 12.73], [9.856, 5.604, 17.97], [2.676, 2.979, 17.954], [7.303, 1.039, 13.493], [7.32, 6.803, 12.939], [0.134, 7.843, 15.332], [1.853, 1.702, 16.235], [0.884, 9.118, 11.803], [6.1, 0.529, 18.121], [6.371, 10.072, 14.098], [0.004, 6.504, 14.219], [7.069, 5.64, 16.109], [7.17, 8.458, 11.553], [0.911, 9.424, 18.173]]}, "structure_after_r2SCAN": {"cell_angstrom": [10.5, 10.5, 29.0], "elements": "Si Si Si Si O Si O O O O O O O O Si O Si O O O O Si Si O Si O Si Si O Si O Si O O Si O O Si Si O Si O O O Si O Si O O O O O O O O Si O O O Si O O O O O O Si O O O Si O O O O Hf Hf Hf O O Hf O Hf O Hf O O Hf O O Hf Hf O O Hf Hf O O Hf Hf O O O O Hf O O Hf O Hf O O Hf O O O O O O O Hf O O O O Hf Hf O O O O O Hf Hf O O O O O O O O Hf Hf O O O O Sm O Sm O O O Ti Sm O Sm O O O Ti Sm O Sm", "tags": "101101010100101010011001100100000010100100011100110111110010110101011110122222222111122111122121111111221112212121212212111211212211122212122222111111111111111111111", "positions_angstrom": [[6.357, 9.018, 15.31], [0.029, 0.477, 6.182], [5.508, 1.269, 10.874], [1.727, 9.747, 10.582], [0.359, 4.674, 5.543], [8.209, 3.734, 11.435], [9.82, 3.483, 7.565], [6.883, 0.544, 11.348], [0.684, 6.24, 7.752], [6.89, 7.514, 15.048], [0.181, 1.954, 5.53], [3.672, 9.9, 7.834], [10.234, 7.365, 10.238], [10.15, 7.222, 5.554], [4.732, 3.689, 9.455], [7.643, 7.976, 5.632], [10.324, 6.136, 9.135], [6.54, 6.491, 7.43], [8.519, 3.264, 5.262], [4.868, 0.088, 9.976], [1.121, 6.586, 12.538], [5.299, 6.483, 8.442], [2.772, 0.63, 7.232], [1.96, 4.166, 12.125], [7.908, 9.747, 11.234], [7.267, 3.893, 7.484], [9.726, 9.904, 8.703], [0.672, 3.978, 11.173], [4.418, 3.445, 7.933], [9.18, 8.419, 6.058], [9.658, 9.838, 5.382], [4.358, 3.107, 6.363], [4.987, 6.878, 5.351], [2.139, 1.494, 8.461], [2.214, 1.999, 9.98], [1.559, 10.446, 6.39], [4.993, 9.212, 16.109], [0.732, 6.16, 6.122], [6.57, 6.749, 5.841], [5.183, 7.997, 9.068], [3.713, 6.039, 6.014], [9.44, 8.628, 7.677], [3.912, 6.239, 7.618], [5.824, 2.602, 9.98], [4.215, 9.286, 9.244], [1.301, 2.347, 13.865], [8.556, 4.02, 8.439], [9.779, 0.637, 7.626], [6.115, 1.873, 14.827], [9.774, 3.905, 12.04], [2.232, 6.563, 5.621], [7.525, 2.768, 12.598], [5.243, 5.249, 9.558], [9.513, 7.712, 12.935], [8.44, 3.25, 9.876], [0.202, 7.651, 11.792], [7.074, 5.351, 5.191], [8.817, 5.601, 8.762], [0.642, 5.058, 10.005], [9.993, 3.36, 5.953], [0.78, 2.571, 10.399], [3.587, 3.572, 14.242], [3.708, 4.437, 5.666], [0.695, 9.821, 9.348], [3.584, 1.677, 6.274], [4.969, 1.812, 12.288], [7.146, 3.866, 5.859], [3.364, 3.143, 10.18], [2.957, 8.787, 10.145], [8.612, 10.034, 9.813], [2.077, 3.755, 13.681], [5.812, 2.971, 5.629], [4.319, 2.643, 19.735], [0.89, 6.374, 23.476], [7.894, 6.374, 23.469], [4.393, -0.245, 21.998], [6.142, 2.419, 23.099], [7.893, -0.243, 22.0], [6.142, 3.89, 21.706], [9.645, 6.418, 21.513], [9.642, 2.419, 23.106], [8.554, 1.2, 14.658], [5.5, 3.314, 13.671], [9.07, 5.525, 14.416], [2.584, 1.351, 19.353], [6.144, 6.418, 21.513], [9.643, 3.89, 21.715], [4.359, 4.009, 18.21], [0.778, -0.107, 15.732], [4.393, 5.245, 19.875], [7.908, 9.468, 18.144], [7.893, 5.005, 21.996], [7.889, 3.567, 23.526], [7.853, 2.503, 19.496], [0.893, 5.007, 22.002], [6.003, 6.54, 19.412], [0.947, 7.684, 19.492], [9.294, 8.076, 18.136], [0.996, 4.078, 17.931], [7.312, 1.667, 16.537], [7.672, 9.71, 16.066], [7.399, 5.082, 11.485], [2.639, 1.17, 21.516], [2.642, 9.143, 21.715], [9.528, 1.467, 19.464], [4.384, 0.062, 19.813], [0.873, 0.082, 19.721], [0.891, -0.243, 22.002], [6.144, 1.167, 21.516], [4.448, 9.222, 18.121], [2.639, 6.421, 21.518], [9.003, 0.729, 17.632], [4.393, 5.006, 21.997], [2.679, 5.256, 17.855], [4.394, 6.372, 23.472], [1.219, 4.846, 14.558], [9.642, 9.141, 21.71], [4.393, 3.564, 23.524], [5.83, 2.73, 17.584], [6.143, 9.139, 21.709], [6.037, 1.599, 19.469], [8.025, -0.134, 19.927], [7.882, 5.811, 19.76], [0.892, 1.124, 23.477], [0.723, 2.573, 19.264], [9.802, 6.452, 19.324], [2.642, 2.419, 23.102], [0.528, 2.878, 16.41], [7.891, 8.816, 23.526], [0.889, 8.817, 23.527], [2.885, 8.004, 17.732], [2.842, 0.136, 17.746], [2.663, 6.697, 19.349], [2.641, 7.669, 23.103], [4.393, 8.814, 23.526], [0.893, 3.567, 23.529], [0.912, 5.182, 19.84], [7.893, 1.124, 23.476], [8.156, 3.389, 16.244], [4.392, 1.122, 23.471], [2.643, 3.892, 21.713], [9.642, 1.17, 21.519], [6.143, 7.668, 23.099], [9.642, 7.668, 23.099], [4.377, 7.814, 19.686], [6.332, 4.923, 14.324], [5.75, 5.479, 17.704], [2.37, 0.689, 10.936], [9.657, 9.569, 14.583], [6.408, 8.162, 18.277], [9.737, 3.254, 14.615], [8.755, 10.322, 12.532], [9.89, 5.315, 17.658], [2.796, 2.731, 17.71], [7.273, 0.894, 13.362], [7.369, 6.704, 12.937], [0.238, 7.682, 15.435], [2.219, 1.495, 15.828], [0.919, 9.123, 11.835], [6.244, 0.312, 17.928], [6.401, 9.852, 13.882], [0.184, 6.406, 14.227], [7.558, 5.549, 16.296], [7.236, 8.343, 11.402], [0.978, 9.126, 17.69]]}, "notes_on_the_results": {"known_limit": "Where our DFT code holds a lanthanide's 4f shell in the core, it uses pslibrary's PAW files with an added f projector. That projector was set by agreement with VASP, so a repeat in VASP isn't wholly independent. "}, "run_times": ["melt and quench of 2 cells with the learned potential PET-MAD, 64 runs (165 atoms): 2,816 to 5,030 s each on 4 vCPUs (AMD EPYC, Intel Xeon).", "r²SCAN relaxation in our DFT code, 128 runs (165 atoms): 167 to 1,316 s each on 16 vCPUs (AMD EPYC, Intel Xeon).", "HSE06 single point in our DFT code, 4 runs (165 atoms): 504 to 948 s each on 16 vCPUs (AMD EPYC, Intel Xeon)."]}